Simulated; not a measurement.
{"material": "amorphous In₅₆Sn₂₄Zn₂₀ oxide", "nominal_atomic_percent": {"In": 22.22, "O": 60.32, "Sn": 9.52, "Zn": 7.94}, "how_its_cells_were_made": "The learned potential PET-MAD-S 1.6 cooled 6 melts of about 99 atoms (starting temperature 3500 to 3900 K) at 76 to 240 K/ps, with its pressure corrected to DFT's, to 45% of their starting temperature, and then to 300 K in a few ps. VASP, in r²SCAN+rVV10 without spin, then relaxed each glass's atoms and volume at 0 K. Springs kept the hot anions from pairing. So fast a quench leaves more disorder than a real glass has, and the composition may really crystallise or unmix.", "cell": "Number 4 of 6. One cell's values scatter about the glass's.", "atoms_in_the_cell": {"In": 22, "O": 61, "Sn": 10, "Zn": 8}, "structure": {"method": "A learned potential's quench, last relaxed in r²SCAN+rVV10 by our DFT code.", "cubic_cell_side_angstrom": 10.925, "positions_angstrom": {"In": [[4.64, 4.97, 2.54], [6.06, 5.6, 8.41], [10.43, 6.27, 1.05], [0.87, 5.9, 6.61], [7.42, 0.46, 1.65], [8.81, 4.68, 6.06], [5.55, 3.07, 10.6], [9.89, 9.21, 7.28], [9.59, 6.59, 9.06], [3.22, 3.26, 8.29], [10.77, 1.42, 7.0], [4.02, 0.15, 10.43], [7.35, 6.34, 0.71], [10.32, 1.62, 2.65], [4.31, 1.57, 2.5], [8.25, 9.41, 10.13], [9.25, 3.02, 10.41], [7.78, 1.55, 7.91], [6.04, 9.32, 7.86], [8.05, 3.94, 2.57], [2.88, 7.46, 4.16], [5.18, 0.05, 5.28]], "O": [[6.82, 4.49, 6.93], [5.76, 10.84, 3.21], [2.31, 7.34, 6.07], [8.48, 2.32, 1.38], [1.87, 3.59, 9.96], [6.24, 6.94, 9.96], [1.1, 9.06, 0.61], [6.84, 9.39, 0.95], [7.35, 2.93, 9.45], [5.4, 7.24, 7.15], [8.94, 7.61, 0.07], [0.51, 1.3, 4.89], [6.43, 4.5, 1.27], [2.79, 0.94, 1.13], [10.06, 5.2, 7.59], [4.0, 9.27, 1.25], [0.85, 10.24, 6.65], [0.14, 1.98, 0.62], [8.51, 0.62, 3.58], [3.47, 0.93, 4.4], [8.64, 5.94, 2.41], [9.19, 10.68, 0.64], [0.24, 10.69, 2.72], [9.9, 1.65, 8.96], [10.58, 7.76, 2.53], [2.24, 10.32, 9.34], [4.64, 4.56, 9.38], [1.31, 4.07, 5.42], [7.38, 8.21, 3.54], [0.53, 6.67, 10.22], [5.16, 3.14, 3.54], [0.8, 4.7, 1.49], [8.28, 8.13, 8.26], [8.16, 6.65, 5.52], [9.08, 5.08, 10.62], [7.61, 3.73, 4.55], [6.71, 9.36, 5.84], [2.45, 5.27, 7.86], [5.44, 5.62, 4.55], [9.13, 2.67, 6.52], [9.02, 0.09, 6.61], [10.03, 3.51, 3.4], [5.63, 1.25, 0.82], [10.39, 9.73, 9.34], [4.77, 8.32, 4.19], [4.97, 9.4, 9.62], [6.44, 1.67, 6.0], [3.95, 3.28, 6.21], [7.21, 10.73, 8.88], [3.03, 7.33, 9.61], [1.95, 1.81, 7.19], [2.19, 9.32, 3.72], [5.31, 6.98, 1.59], [0.32, 7.69, 7.91], [4.32, 10.22, 6.95], [2.69, 5.68, 3.21], [10.65, 5.94, 4.67], [4.35, 1.81, 9.29], [9.93, 8.95, 4.99], [1.89, 2.82, 3.06], [3.86, 3.51, 1.18]], "Sn": [[0.86, 4.58, 3.52], [9.25, 7.27, 3.91], [4.59, 7.87, 10.76], [2.34, 2.37, 5.19], [1.92, 2.94, 0.91], [1.21, 8.6, 9.62], [5.68, 8.92, 2.49], [6.28, 7.37, 5.22], [5.73, 3.66, 5.4], [0.68, 10.19, 4.63]], "Zn": [[3.47, 6.93, 7.52], [8.26, 10.11, 4.9], [10.31, 9.36, 1.5], [10.72, 0.45, 10.32], [2.15, 10.07, 1.86], [2.6, 10.78, 7.5], [8.21, 1.87, 5.0], [1.98, 5.49, 9.75]]}}, "density": {"method": "The volume that VASP's r²SCAN+rVV10 gave after the learned potential's quench.", "known_error": "It was 4% from the measured density (root mean square) in 45 oxide glasses and dense films.", "g_per_cm3": 6.64}, "thermal_conductivity": {"method": "Calculated by the harmonic theory of Allen and Feldman, in r²SCAN+rVV10 without spin, by our plane-wave PAW DFT code. That relaxed the cell's atoms again at its volume, to 0.003 eV/Å, and found its force constants by perturbation theory, at 500 eV and Γ. They were interpolated to 4×4×4 wavevectors, with the long-ranged forces of the Born charges. A mode's diffusivity sums its couplings to the others by the heat flux, and we gave that sum's delta function a Gaussian's standard deviation of 1 meV, which is four spacings of the lower half of the modes. The modes have Bose–Einstein statistics, and the structure is frozen at every temperature. Anharmonicity, the long free paths of sound waves, any electrons' heat and a film's interfaces are left out.", "known_error": "It usually reads low, and it failed its check on films. For about 55 bulk oxide glasses at room temperature, it gave a median 0.8 of the measured value, and 0.65 to 1.1 for eight in ten. About a quarter of those were measured as diffusivities, which we multiplied by our own heat capacities. For 19 oxide and nitride films the median was 0.8 too, but that range was 0.5 to 1.6, and it predicted the changes between one laboratory's films no better than assuming none. In–Zn and In–Ga–Zn oxides read 0.45 to 0.75, and no oxide of Hf or Zr could be checked. Other temperatures are nearly unchecked, and the cold values can be much lower still, as Si₃N₄'s was at 100 K.", "at_300_k_w_per_m_k": 0.792, "along_x_y_and_z_at_300_k_w_per_m_k": [0.763, 0.765, 0.848], "by_temperature_w_per_m_k": {"100 K": 0.439, "150 K": 0.579, "200 K": 0.677, "250 K": 0.745, "300 K": 0.792, "400 K": 0.848, "500 K": 0.879, "600 K": 0.897}}, "dielectric_response": {"method": "Perturbation theory in r²SCAN+rVV10 by our DFT code, on a shifted 2×2×2 mesh, with the ions' part from the harmonic modes at Γ. One soft mode can dominate that part in a cell.", "known_error": "These weren't themselves checked against measurements. In 356 oxide cells both constants were a median 2% above those of a method in VASP, whose static constant erred by about 25% against measured oxides. That one was 1.6 to 1.8 times too high for five of nine films with much La or Zr, and only 0.4 to 0.6 of the four highest measured constants, those of Nb₂O₅, SrTa₂O₆, LaLuO₃ and a bismuth borate.", "electronic_dielectric_constant": 4.42, "static_dielectric_constant": 14.3, "mean_born_charges_e": {"In": 3.29, "O": -2.13, "Sn": 4.01, "Zn": 2.17}}, "notes_on_the_results": {"remarks": ["1 of the 6 melts showed Bragg peaks at first, and ended amorphous only when cooled again, faster."]}, "run_times": ["r²SCAN+rVV10 relaxation, perturbation theory with a field and Allen–Feldman sums in our DFT code (101 atoms): 944 s on 16 vCPUs (AMD EPYC)."]}